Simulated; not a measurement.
{"formula": "Sr2FeRhO6", "space_group": "Fm-3m", "property": "magnetic moments under pressure", "method": {"name": "r²SCAN+U (U = 2.5 eV on Fe), from cells of slightly less and more volume with the shape and atoms relaxed, at 0 K", "program": "dft", "known_error": "In our tests of r²SCAN on three strongly magnetic metals, the net moment's fall with pressure was within 12% of the measured one in two of them, but three times too small in YFe₂, and in 29 crystals whose d ln m/d ln V was 1 or more, another meta-GGA found no magnetic order in half, and typically differed by a factor of two in the rest."}, "notes": ["The remaining notes are on the crystal's structure and ground state.", "r²SCAN+U can choose the wrong magnetic order, or give one to a crystal that really has none."], "caution": "The crystal's structure or ground state is in some doubt; see the notes after the results.", "values": {"log_moment_slope_with_log_volume": 0.02, "hydrostatic_bulk_modulus_GPa": 171}, "structure": {"cell": {"a": 7.844}, "sites": [["Sr", "8c", 0.25, 0.25, 0.25], ["Fe", "4a", 0, 0, 0], ["Rh", "4b", 0.5, 0.5, 0.5], ["O", "24e", 0.2521, 0, 0]], "relaxed_in": "r²SCAN+U (U = 2.5 eV on Fe)", "starting_structure": "a calculated one from the Alexandria database"}, "ground_state": {"method": "r²SCAN+U", "program": "dft", "energy_above_hull_meV_per_atom": 0, "magnetic_order": "ferromagnetic"}, "notes_on_the_results": {"notes": ["With 2% less and more volume (steps of 0.02 in ln V), and the shape and atoms relaxed, in the same magnetic order, the pressure changes by +3.58 and −3.27 GPa, which is a bulk modulus of 171 GPa.", "The integral of the spin density's size, which is 0.71 μB per atom, changes by −0.05% when squeezed and by +0.05% when stretched, so d ln m/d ln V is 0.02. The net moment doesn't change.", "The remaining notes are on the crystal's structure and ground state.", "The Rh ions lie on a symmetry axis and, by a rough count from the net moment, may have their d level partly filled. Uniform strains that split it led to no clearly lower state, but no run started from a Jahn–Teller distortion that alternates from ion to ion. So r²SCAN+U could have missed a gap that needs such a distortion, or an order of the orbitals or charges.", "The crystal comes out as a metal with its U, which suits insulators: a U favours moments, and an order of charges or orbitals that would open a gap can be missed.", "The ground state leaves out spin–orbit coupling, which is strong on Rh, and can change or remove the moments, and with them the order and any gap."]}, "run_times": {"this_property": ["r²SCAN+U relaxation in a fixed cell, 3 runs (10 atoms, 9×9×9 k-mesh, spin-polarised): from 6 s (1 step) to 11 s (3 steps) on 16 vCPUs (Intel Xeon), summing to 27 s."]}}